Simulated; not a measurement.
{"formula": "Sr2Pd3AgSn4", "space_group": "P-4m2", "property": "plasma frequency and Fermi velocity", "method": {"name": "r²SCAN", "program": "The DFT code and BoltzTraP2 26.3.1", "known_error": "In our tests on 28 metals, its plasma frequencies missed the measured ones by 13% in the median and were mostly too high, most of all in the magnets Fe and FeSn, at 1.7 and 2.6 times the measured."}, "notes": ["BoltzTraP2 interpolated the bands from 594 irreducible k-points. The sums over the Fermi surface are at 300 K, without spin–orbit coupling. The plasma frequency is Drude's, unscreened. All electrons are taken to have one mean free path λ, which isn't calculated. Correlations that make electrons heavier are left out."], "structure": {"cell": {"a": 4.655, "c": 10.935}, "sites": [["Sr", "2g", 0, 0.5, 0.2471], ["Pd", "1a", 0, 0, 0], ["Pd", "2g", 0, 0.5, 0.6266], ["Ag", "1b", 0.5, 0.5, 0], ["Sn", "1c", 0.5, 0.5, 0.5], ["Sn", "1d", 0, 0, 0.5], ["Sn", "2g", 0, 0.5, 0.8703]], "relaxed_in": "r²SCAN", "starting_structure": "a calculated one from the Alexandria database"}, "values": {"plasma_frequency_eV": 4.89, "rms_fermi_velocity_1e5_m_per_s": 6.89, "resistivity_times_mean_free_path_1e-16_ohm_m2": 14.7, "lowest_plasma_frequency_eV": 3.59, "highest_plasma_frequency_eV": 5.43, "resistivity_times_mean_free_path_along_best_axis_1e-16_ohm_m2": 11.6, "resistivity_times_mean_free_path_along_worst_axis_1e-16_ohm_m2": 31.6}, "ground_state": {"method": "r²SCAN", "program": "dft", "energy_above_hull_meV_per_atom": 12, "magnetic_order": "none"}, "notes_on_the_results": {"notes": ["The plasma frequency is 5.43 eV in the ab plane and 3.59 along c, with a root mean square of 4.89. On their own k-mesh, these sums have 0.46 states per eV and atom at the Fermi level.", "The resistivity times λ is 11.6 × 10⁻¹⁶ Ω m² in the ab plane and 31.6 along c, with a harmonic mean of 14.7."]}, "run_times": {"this_property": ["r²SCAN single point with band energies (10 atoms, 196 k-points, bands at 40 k-points): 32 s on 4 vCPUs (AMD EPYC).", "r²SCAN single point with band energies, 6 runs (10 atoms, 196 k-points): from 16 s (bands at 228 k-points) to 46 s (bands at 320 k-points) on 16 vCPUs (AMD EPYC), summing to 3.2 min.", "BoltzTraP2, band interpolation and Boltzmann transport, 4 runs (10 atoms, 7 bands): from 5 s (40 irreducible k-points) to 8 s (594 irreducible k-points) on 4 vCPUs (AMD EPYC), summing to 25 s.", "Together these used 55 vCPU-minutes."]}}